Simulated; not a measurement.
{"formula": "HfTa2", "space_group": "P6_3/mmc", "property": "optical response and colour of a metal", "method": {"name": "r²SCAN", "program": "dft", "known_error": "In our tests on 21 metals, its reflectance near 633 nm missed the measured one by 4 percentage points in the median, but by 19 to 28 in copper, TiN and AuAl₂, and in an earlier test by 38 in VN."}, "notes": ["The spectrum is that of independent particles, without local fields or spin–orbit coupling. The free electrons' damping isn't calculated, but taken as 0.1 eV. The transitions between bands are smeared by 0.1 eV, and their lifetimes, which would smooth peaks and dips, are left out.", "A reflectance is a flat surface's at normal incidence, and the colour is that of its mirror reflection in daylight. They and ε are means over polarisations. The film is free-standing and has that mean ε, and the sunlight is AM1.5G. The sphere is far smaller than the wavelength, and a value for a range is a mean over photon energy. The dip is the lowest clear local minimum from 390 to 750 nm, and its place is only rough.", "The lowest plasmon is taken as the first energy at which ε₁ rises through zero with an ε₂ under 2, or under 5 if that zero is sharp. The strongest peak of energy loss can lie far higher. Over 8 eV ε₁ often grazes zero, so the plasmon can be many eV wide, and another zero could have counted. Its energy hasn't been tested against measurement."], "values": {"unscreened_plasma_energy_of_free_electrons_eV": 3.2, "least_unscreened_plasma_energy_over_polarisations_eV": 2.86, "polarisation_of_plasmon_and_onset": "across c", "lowest_plasmon_eV": 20.32, "interband_onset_eV": null, "reflectance_percent": {"450 nm": 59, "550 nm": 56, "633 nm": 56, "650 nm": 56}, "permittivity_at_633_nm": {"ε1": 3.9, "ε2": 27}, "dip_in_reflectance": {"wavelength_nm": 670, "reflectance_percent": 55}, "interband_ε2": {"0.5 eV": 102, "0.75 eV": 53, "1 eV": 40, "1.25 eV": 37, "1.5 eV": 26, "2 eV": 27, "3 eV": 23, "5 eV": 7.8}, "colour_CIELAB": {"L*": 80, "a*": 1, "b*": -2, "C*": 2}, "sunlight_absorbed_by_an_opaque_piece_percent": 38, "daylight_through_a_10_nm_film_percent": 16, "width_of_hyperbolic_range_eV": 0.0, "absorption_of_a_small_sphere_in_water_um2_per_um3": {"400 to 700 nm": 10, "700 to 1350 nm": 4.6}, "mean_interband_ε2_from_800_to_2500_nm": 46}, "structure": {"cell": {"a": 5.537, "c": 8.902}, "sites": [["Hf", "4f", "1/3", "2/3", 0.0631], ["Ta", "2a", 0, 0, 0], ["Ta", "6h", 0.8292, 0.6584, 0.25]], "relaxed_in": "r²SCAN", "starting_structure": "a calculated one from the Open Quantum Materials Database"}, "ground_state": {"method": "r²SCAN", "program": "dft", "energy_above_hull_meV_per_atom": 70, "magnetic_order": "none"}, "notes_on_the_results": {"notes": ["The free electrons' plasma energy is 3.20 eV (3.4 across c and 2.9 along c). The plasmon is given for light polarised across c, where the crystal conducts best. That polarisation's ε₁ first rises through zero at 1.71 eV, but with an ε₂ of 25 that is too damped to count as a plasmon. The lowest zero that is sharp, or has little loss, is the plasmon at 20.32 eV.", "For light polarised across c, the ε₂ of the transitions between bands is already over 1 at 0.3 eV, the lowest energy that is looked at, so no onset is given. A clear window, in which it stays under 1 just above the plasmon, is looked for only where the plasmon lies under 5 eV.", "At 633 nm, depending on the polarisation, it reflects 55% across c and 58% along c, a contrast of 2 points by the unrounded values.", "The absorption of a small sphere of it in water has no strong, clear peak between 0.5 and 5 eV, but rises to 64 μm² per μm³ by 5 eV. The sphere's plasmon needs ε₁ near −3.5 and a small ε₂.", "From 0.74 eV to 1.13 eV, ε₁ is negative for one polarisation and positive for another, and that is the widest of several such stretches. But to count as hyperbolic it has to be larger in size than ε₂ in both, and no such range is 0.05 eV wide. Within that stretch it comes nearest at 1.00 eV, where ε is −19 + 36i across c and 7.9 + 52i along c."]}, "run_times": {"this_property": ["r²SCAN single point with independent-particle optics (12 atoms, 320 k-points, 236 bands, k·p interpolation between the k-points): 3.2 min on 4 vCPUs (Intel Xeon 6975P-C)."]}}